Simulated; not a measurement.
{"formula": "FeP2TeO8", "space_group": "P-1", "property": "orbital make-up of the electronic states", "method": {"name": "r²SCAN+U (U = 2.5 eV on Fe), with Löwdin's projections of the states", "program": "our DFT code", "known_error": "In our tests on eleven compounds of Cr to Ni, VASP's U, which acts on other orbitals than our DFT code's, gave the d states 1 to 9 points more of the valence edge, in one made the lowest empty state another band's, and moved the d states' centre up by up to 0.4 eV and the anion's p down by up to 0.6 in the five where those were compared, while another choice of orbitals often changes a share by 10 to 60% of itself."}, "notes": ["Our DFT code projects the states on free atoms' orbitals, made orthogonal by Löwdin's method, and our own script averages over energy, so counts and shares are approximate.", "A shell's centre is the mean energy of the middle 80% of its filled states, over all its element's atoms, and its marks are the means around their 10% and 90% points. Its count includes its share of the bonds, so a formally empty shell has one too.", "What a shell has below the lowest energy that is counted, as in the 2s bands of N, O and F, is left out, so its count can be short.", "Energies are from the valence-band top, and states are counted down to −12 eV, or −17 for Te 5s. A shell may have gaps between its marks, so its centre is a mean and needn't be a level. Weight in a distant band can pull a mark far out, and the centre too.", "The U lowers the filled states of the shell that it acts on and raises the empty ones, so these figures depend on its size.", "The shares of the highest filled and the lowest empty state are means over any states that are degenerate with them. Those within 0.3 eV can differ, since a flatter band nearby can outweigh that state.", "The rest of the states lies in shells that aren't named, such as most elements' outer s, or in no orbital, as between the atoms. Most metals' empty p shells aren't projected on, so their neighbours' counts and shares take in part of that weight.", "These states are calculated without spin–orbit coupling, which would split Te 5p.", "The remaining notes are on the crystal's structure and ground state.", "In our tests on oxides, the gap in r²SCAN with a U missed measured ones by 0.5 eV on average, and was about as often too wide as too narrow.", "r²SCAN+U can choose the wrong magnetic order, or give one to a crystal that really has none."], "caution": "The crystal's structure or ground state is in some doubt; see the notes after the results.", "values": {"filled_shells": {"Fe 3d": {"electrons_per_atom": 6.2, "centre_eV": -3.15, "lower_mark_eV": -6.1, "upper_mark_eV": -0.3}, "P 3p": {"electrons_per_atom": 1.0, "centre_eV": -6.85, "lower_mark_eV": -8.4, "upper_mark_eV": -4.1}, "Te 5s": {"electrons_per_atom": 1.6, "centre_eV": -10.27, "lower_mark_eV": -13.5, "upper_mark_eV": -2.4}, "Te 5p": {"electrons_per_atom": 1.8, "centre_eV": -6.97, "lower_mark_eV": -9.9, "upper_mark_eV": -3.1}, "O 2p": {"electrons_per_atom": 4.9, "centre_eV": -4.7, "lower_mark_eV": -8.3, "upper_mark_eV": -2.3}}, "shares_within_0.3_eV_of_the_valence_band_top_percent": {"Fe 3d": 91, "O 2p": 7, "the rest": 1}, "shares_within_0.3_eV_of_the_conduction_band_bottom_percent": {"Te 5p": 61, "O 2p": 18, "Fe 3d": 4, "P 3p": 2, "Te 5s": 1, "the rest": 14}, "shares_of_the_highest_filled_state_percent": {"Fe 3d": 91, "O 2p": 7, "the rest": 1}, "shares_of_the_lowest_empty_state_percent": {"Te 5p": 63, "O 2p": 17, "P 3p": 3, "Fe 3d": 1, "Te 5s": 1, "the rest": 14}}, "structure": {"cell": {"a": 4.92, "b": 7.073, "c": 9.824, "alpha": 88.54, "beta": 82.3, "gamma": 88.83}, "sites": [["Fe", "2i", 0.071, 0.1864, 0.2717], ["P", "2i", 0.1076, 0.7499, 0.3956], ["P", "2i", 0.3629, 0.7203, 0.9121], ["Te", "2i", 0.4123, 0.2822, 0.8037], ["O", "2i", 0.1101, 0.75, 0.5478], ["O", "2i", 0.1813, 0.2902, 0.6373], ["O", "2i", 0.2154, 0.8824, 0.8491], ["O", "2i", 0.2416, 0.9245, 0.3177], ["O", "2i", 0.2622, 0.5363, 0.845], ["O", "2i", 0.2767, 0.6973, 0.0699], ["O", "2i", 0.3173, 0.5904, 0.3293], ["O", "2i", 0.3275, 0.2671, 0.1104]], "relaxed_in": "r²SCAN+U (U = 2.5 eV on Fe)", "starting_structure": "a calculated one from the Alexandria database"}, "ground_state": {"method": "r²SCAN+U", "program": "our DFT code", "energy_above_hull_meV_per_atom": 46, "magnetic_order": "antiferromagnetic"}, "notes_on_the_results": {"notes": ["The remaining notes are on the crystal's structure and ground state.", "The electrons with a U may settle in several states, and this is the lowest that a search found in this cell."]}, "run_times": {"this_property": ["Our DFT code, r²SCAN+U single point with density of states (48 atoms, 48 k-points, 336-point k-mesh for the density of states, spin-polarised): 7.9 min on 16 vCPUs (AMD EPYC)."]}}